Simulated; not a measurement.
{"material": "amorphous AlYO₃ on Si", "family": "amorphous insulators on silicon, germanium and other cubic channels", "design": {"channel": "Si", "host": "Y", "guest": "Al", "share": 0.5, "nitrogen": 0}, "what": "one periodic stack of amorphous AlYO₃ and Si(001), with two interfaces", "formula": "Al24Y24O88Si88", "method": "A stack is periodic, with two abrupt interfaces on Si(001), and has no native oxide, interlayer, hydrogen or fixed charge. The insulator has just enough extra anions to take the electrons of the faces' cut bonds. The insulator was melted and quenched between the faces by the learned potential PET-MAD, with every mass set to 25 u, under restraints that keep the channel whole, its back bonds free of anions, the anions apart and the film unpolarised. Then r²SCAN relaxed it for up to about eight steps at one k-point, with the channel's inner planes held, and lined up the two sides by the potentials at their atoms. The insulator's edges are medians over 6 cells of the glass alone, which PET-MAD quenched and r²SCAN relaxed. They are from PBE0 with 1/ε∞ of exact exchange, in one snapshot of PET-MAD's zero-point and 300 K vibrations. The channel's edges are HSE06's at r²SCAN's lattice, with the valence edge raised as spin–orbit coupling raises r²SCAN's. The code is our DFT code, but for the channel's lattice and spin–orbit shift and the glass's ε∞, which are VASP's.", "check_against_measurements": {"summary": "This method failed its check, against internal photoemission from one group on 12 channels and photoemission from seven groups on silicon. Between channels, a change in the insulator's conduction edge over the channel's valence edge was 0.68 eV off (root mean square), where 0.5 was allowed and predicting no change gives 0.70. A change of insulator was 0.69 eV off for electrons, against 0.64, and 0.87 for holes, against 0.92. Without silica, both were about twice as far off as predicting no change. Against internal photoemission, the conduction edges of insulators other than silica lay 0.5 eV too low on silicon, on average, and 0.5 eV too high on germanium. Barriers for holes were 0.7 eV too high on average, and Al₂O₃'s and HfO₂'s on silicon 0.9 to 2.3 eV too high. Nine of the alloy channels weren't compared, SiGe among them. The channel's gap, which the barrier for electrons subtracts, is unchecked, as are the density, the permittivity and the bonds.", "properties": {}}, "caveats": ["The potential feels no long-range field, and it sets where the ions near the interface end up, and so the interface's dipole. Melting eight pairs again in r²SCAN moved their mean barriers by up to 0.7 eV, and the standard errors leave that out.", "A stack has a gap if r²SCAN gives it over 0.3 eV at its one k-point. The others are averaged in, and the mean is unsound if they are the majority.", "By our own rule, a cell is partly crystallised if its cations' strongest Bragg peak is over half a perfect crystal's. Glassy ones have 0.15 to 0.4 of it, and some lie between.", "The hybrid's gaps of these glasses can miss those of real films by about 2 eV either way. Silica's is 9.9 eV against a measured 8.9 (Afanas'ev and Stesmans, 2000)."], "against_photoemission": "This very pair wasn't compared. In the check's Al₂O₃ on Si, the insulator's conduction edge over the channel's valence edge is 1.37 eV below the median of 4 series of measurements (whose values span 0.6 eV), and the barrier for holes is 1.87 eV above the median of 6 series of measurements (whose values span 1.0 eV). In the check's Al₂Hf₂O₇ on Si, the insulator's conduction edge over the channel's valence edge is 0.76 eV below one group's measured value, and the barrier for holes is 1.77 eV above one group's measured value. In the check's AlLaO₃ on Si, the insulator's conduction edge over the channel's valence edge is within 0.1 eV of one group's measured value, and the barrier for holes is 0.36 eV above what follows from that group's gap of the insulator. In the check's Y₂O₃ on Si, the insulator's conduction edge over the channel's valence edge is 0.13 eV below the median of 2 series of measurements (whose values span 0.4 eV), and the barrier for holes is 0.14 eV below the median of 2 series of measurements (whose values span 0.8 eV). This design may miss by another amount.", "this_stack": {"electron_barrier_ev": 1.641, "hole_barrier_ev": 3.659, "r2scan_gap_at_one_k_point_ev": 1.18}, "mean_of_all_stacks": {"electron_barrier_ev": 1.687, "hole_barrier_ev": 3.614, "percent_with_a_gap": 100.0}, "partly_crystallised": false, "strongest_bragg_peak_of_the_cations": 0.178, "mean_atom_of_the_channel_faces": {"bonds_to_insulator_anions": 2.062, "bonds_to_insulator_cations": 0.0, "bonds_along_the_face": 0.0, "share_with_under_four_bonds": 0.0}, "largest_force_left_ev_angstrom": 0.063, "quench_ps": 13.8, "structure_from_learned_potential": {"lattice_angstrom": [[10.88, 0.0, 0.0], [0.0, 10.88, 0.0], [0.0, 0.0, 30.77]], "sites_fractional": [["Si", 0.0264, 0.0127, 0.4507], ["Si", 0.2374, 0.2209, 0.4456], ["Si", 0.9791, 0.467, 0.4426], ["Si", 0.2756, 0.7691, 0.4411], ["Si", 0.4924, 0.9688, 0.4401], ["Si", 0.7655, 0.2658, 0.4371], ["Si", 0.516, 0.5345, 0.4411], ["Si", 0.7367, 0.7242, 0.4392], ["Si", 0.1294, 0.3655, 0.4007], ["Si", 0.3786, 0.1184, 0.4003], ["Si", 0.1293, 0.8791, 0.4007], ["Si", 0.3745, 0.6287, 0.3954], ["Si", 0.6239, 0.383, 0.398], ["Si", 0.8819, 0.1171, 0.4009], ["Si", 0.6318, 0.8681, 0.3949], ["Si", 0.8787, 0.6145, 0.3979], ["Si", 0.0008, 0.2469, 0.3548], ["Si", 0.2504, 0.001, 0.354], ["Si", 0.0026, 0.7507, 0.3561], ["Si", 0.2477, 0.4968, 0.3549], ["Si", 0.4993, 0.2501, 0.3555], ["Si", 0.7537, 0.0014, 0.354], ["Si", 0.5013, 0.7495, 0.3516], ["Si", 0.7501, 0.5006, 0.3523], ["Si", 0.125, 0.125, 0.3094], ["Si", 0.375, 0.375, 0.3094], ["Si", 0.125, 0.625, 0.3094], ["Si", 0.375, 0.875, 0.3094], ["Si", 0.625, 0.125, 0.3094], ["Si", 0.875, 0.375, 0.3094], ["Si", 0.625, 0.625, 0.3094], ["Si", 0.875, 0.875, 0.3094], ["Si", 0.0, 0.0, 0.2652], ["Si", 0.25, 0.25, 0.2652], ["Si", 0.0, 0.5, 0.2652], ["Si", 0.25, 0.75, 0.2652], ["Si", 0.5, 0.0, 0.2652], ["Si", 0.75, 0.25, 0.2652], ["Si", 0.5, 0.5, 0.2652], ["Si", 0.75, 0.75, 0.2652], ["Si", 0.125, 0.375, 0.221], ["Si", 0.375, 0.125, 0.221], ["Si", 0.125, 0.875, 0.221], ["Si", 0.375, 0.625, 0.221], ["Si", 0.625, 0.375, 0.221], ["Si", 0.875, 0.125, 0.221], ["Si", 0.625, 0.875, 0.221], ["Si", 0.875, 0.625, 0.221], ["Si", 0.0, 0.25, 0.1768], ["Si", 0.25, 0.0, 0.1768], ["Si", 0.0, 0.75, 0.1768], ["Si", 0.25, 0.5, 0.1768], ["Si", 0.5, 0.25, 0.1768], ["Si", 0.75, 0.0, 0.1768], ["Si", 0.5, 0.75, 0.1768], ["Si", 0.75, 0.5, 0.1768], ["Si", 0.125, 0.125, 0.1326], ["Si", 0.375, 0.375, 0.1326], ["Si", 0.125, 0.625, 0.1326], ["Si", 0.375, 0.875, 0.1326], ["Si", 0.625, 0.125, 0.1326], ["Si", 0.875, 0.375, 0.1326], ["Si", 0.625, 0.625, 0.1326], ["Si", 0.875, 0.875, 0.1326], ["Si", 0.9972, 0.0019, 0.0875], ["Si", 0.2501, 0.256, 0.0871], ["Si", 0.0, 0.499, 0.086], ["Si", 0.2581, 0.7492, 0.088], ["Si", 0.4914, 0.0043, 0.0873], ["Si", 0.7516, 0.25, 0.0876], ["Si", 0.5024, 0.4951, 0.0867], ["Si", 0.7528, 0.7468, 0.0871], ["Si", 0.1293, 0.3795, 0.0398], ["Si", 0.3735, 0.1388, 0.0405], ["Si", 0.1397, 0.8868, 0.0469], ["Si", 0.379, 0.6233, 0.0406], ["Si", 0.6454, 0.3866, 0.0435], ["Si", 0.8729, 0.1244, 0.0398], ["Si", 0.6166, 0.8703, 0.0465], ["Si", 0.8818, 0.6266, 0.0395], ["Si", 0.0204, 0.2372, 0.9963], ["Si", 0.228, 0.0305, 0.9969], ["Si", 0.0301, 0.7552, 0.0032], ["Si", 0.226, 0.535, 0.9945], ["Si", 0.5332, 0.2464, 0.002], ["Si", 0.7143, 0.0079, 0.0015], ["Si", 0.531, 0.7257, 0.9971], ["Si", 0.7771, 0.5506, 0.9758], ["O", 0.548, 0.6718, 0.6621], ["Al", 0.7543, 0.1977, 0.5871], ["O", 0.7231, 0.9424, 0.5431], ["Al", 0.8463, 0.3087, 0.9192], ["O", 0.0374, 0.0464, 0.8688], ["O", 0.3053, 0.273, 0.4895], ["O", 0.8744, 0.3583, 0.458], ["Al", 0.4341, 0.3786, 0.6232], ["Y", 0.5541, 0.8411, 0.5313], ["Al", 0.3005, 0.8062, 0.8317], ["O", 0.6088, 0.2061, 0.7958], ["Y", 0.5541, 0.5697, 0.8239], ["O", 0.257, 0.4833, 0.5454], ["Al", 0.1168, 0.2496, 0.7687], ["O", 0.3534, 0.517, 0.6457], ["Y", 0.3761, 0.6418, 0.9063], ["Al", 0.6671, 0.5328, 0.5739], ["Y", 0.1676, 0.461, 0.6784], ["Y", 0.9173, 0.9941, 0.9235], ["O", 0.4463, 0.2979, 0.7432], ["O", 0.8755, 0.9321, 0.7962], ["Al", 0.595, 0.4048, 0.9194], ["O", 0.6897, 0.2222, 0.714], ["O", 0.4562, 0.7703, 0.842], ["Al", 0.6137, 0.1698, 0.666], ["Al", 0.3303, 0.6612, 0.7463], ["Y", 0.5407, 0.3159, 0.5216], ["O", 0.6909, 0.7288, 0.7236], ["O", 0.843, 0.3672, 0.8661], ["O", 0.9744, 0.3082, 0.9532], ["Y", 0.8851, 0.7863, 0.7245], ["O", 0.9272, 0.9441, 0.6064], ["O", 0.7909, 0.9603, 0.703], ["O", 0.1099, 0.6366, 0.6321], ["Al", 0.7226, 0.2848, 0.8337], ["O", 0.5077, 0.3046, 0.9535], ["O", 0.2853, 0.9768, 0.9531], ["O", 0.1879, 0.0306, 0.6082], ["O", 0.0623, 0.0974, 0.7759], ["O", 0.3657, 0.5391, 0.8439], ["O", 0.5709, 0.0037, 0.4838], ["Y", 0.8628, 0.8089, 0.5467], ["Y", 0.24, 0.0226, 0.8873], ["Al", 0.9596, 0.0654, 0.819], ["O", 0.5769, 0.9399, 0.7762], ["O", 0.2335, 0.5362, 0.7385], ["Y", 0.0407, 0.0704, 0.5593], ["Al", 0.2445, 0.3213, 0.5408], ["O", 0.7092, 0.4299, 0.5331], ["Al", 0.6991, 0.7067, 0.6327], ["O", 0.4103, 0.1131, 0.8733], ["O", 0.6897, 0.4207, 0.7985], ["O", 0.1178, 0.6421, 0.9802], ["O", 0.4939, 0.7709, 0.948], ["O", 0.3423, 0.271, 0.6555], ["Al", 0.701, 0.0833, 0.5159], ["O", 0.2248, 0.781, 0.8819], ["O", 0.7425, 0.9282, 0.9567], ["O", 0.892, 0.8138, 0.879], ["O", 0.1306, 0.1214, 0.4618], ["O", 0.7296, 0.5416, 0.6269], ["Y", 0.4063, 0.1502, 0.8017], ["Y", 0.5853, 0.1106, 0.9089], ["Al", 0.582, 0.8648, 0.8274], ["O", 0.6352, 0.9421, 0.8735], ["Y", 0.7343, 0.0679, 0.7635], ["O", 0.8661, 0.7265, 0.6497], ["O", 0.7965, 0.1549, 0.9179], ["O", 0.9842, 0.9635, 0.4984], ["O", 0.096, 0.2686, 0.5503], ["O", 0.2829, 0.9644, 0.8193], ["O", 0.4086, 0.9516, 0.56], ["O", 0.6502, 0.6366, 0.9807], ["O", 0.5061, 0.4833, 0.5755], ["O", 0.903, 0.6836, 0.7876], ["Al", 0.8467, 0.7923, 0.8244], ["O", 0.9612, 0.4744, 0.6673], ["O", 0.4616, 0.4935, 0.4891], ["Y", 0.1213, 0.6287, 0.5372], ["O", 0.6756, 0.6987, 0.5704], ["O", 0.0671, 0.8622, 0.7054], ["O", 0.1735, 0.2831, 0.7163], ["O", 0.5049, 0.0539, 0.667], ["O", 0.028, 0.3799, 0.7808], ["Al", 0.9513, 0.5971, 0.6288], ["O", 0.6914, 0.7373, 0.8332], ["Y", 0.692, 0.7617, 0.9134], ["O", 0.0615, 0.555, 0.853], ["Y", 0.0363, 0.6828, 0.9057], ["O", 0.846, 0.6252, 0.9356], ["O", 0.7975, 0.7675, 0.4837], ["O", 0.1394, 0.8224, 0.5598], ["Y", 0.3726, 0.0964, 0.6109], ["O", 0.3154, 0.7937, 0.6231], ["O", 0.4824, 0.6097, 0.7573], ["Al", 0.384, 0.6765, 0.6531], ["O", 0.3915, 0.8626, 0.4586], ["O", 0.0008, 0.8353, 0.9593], ["O", 0.3215, 0.0834, 0.7355], ["O", 0.6163, 0.1662, 0.5581], ["O", 0.6116, 0.1157, 0.9855], ["O", 0.3628, 0.7624, 0.7036], ["Y", 0.9041, 0.4909, 0.8144], ["O", 0.8403, 0.3247, 0.602], ["Al", 0.5941, 0.6041, 0.7154], ["Y", 0.2066, 0.4738, 0.81], ["Y", 0.5561, 0.8751, 0.6999], ["O", 0.9352, 0.5939, 0.5698], ["O", 0.8354, 0.1689, 0.8149], ["O", 0.6831, 0.2104, 0.477], ["Y", 0.9095, 0.3777, 0.5377], ["O", 0.3768, 0.2811, 0.573], ["O", 0.5818, 0.3048, 0.6358], ["O", 0.6477, 0.4562, 0.7147], ["O", 0.2849, 0.5112, 0.9472], ["O", 0.5691, 0.5544, 0.8981], ["Al", 0.4, 0.5542, 0.5386], ["O", 0.3891, 0.7106, 0.5438], ["O", 0.1079, 0.1183, 0.9781], ["Y", 0.7832, 0.3838, 0.6666], ["O", 0.2418, 0.2718, 0.8057], ["O", 0.2457, 0.7487, 0.7832], ["O", 0.6165, 0.6405, 0.4549], ["Al", 0.6053, 0.3295, 0.7516], ["O", 0.7458, 0.1153, 0.6359], ["O", 0.8478, 0.1574, 0.5407], ["O", 0.0197, 0.506, 0.4913], ["O", 0.6156, 0.2956, 0.8779], ["O", 0.6686, 0.8663, 0.6369], ["Al", 0.3017, 0.8334, 0.5684], ["Y", 0.1918, 0.9443, 0.7526], ["Al", 0.7986, 0.9616, 0.6441], ["O", 0.2059, 0.6983, 0.4788], ["Y", 0.1098, 0.8448, 0.6366], ["Al", 0.3289, 0.232, 0.711], ["O", 0.7415, 0.4181, 0.9483]]}, "structure_after_r2scan": {"lattice_angstrom": [[10.88, 0.0, 0.0], [0.0, 10.88, 0.0], [0.0, 0.0, 30.77]], "sites_fractional": [["Si", 0.0245, 0.0174, 0.45], ["Si", 0.2365, 0.2227, 0.445], ["Si", 0.9707, 0.4616, 0.4427], ["Si", 0.2743, 0.7695, 0.4399], ["Si", 0.488, 0.969, 0.4403], ["Si", 0.7585, 0.2627, 0.4382], ["Si", 0.5166, 0.5376, 0.4431], ["Si", 0.7415, 0.7213, 0.4431], ["Si", 0.1276, 0.3675, 0.4014], ["Si", 0.3775, 0.1191, 0.4], ["Si", 0.1263, 0.8803, 0.4009], ["Si", 0.3763, 0.6286, 0.3958], ["Si", 0.6208, 0.3833, 0.3994], ["Si", 0.8783, 0.1181, 0.4011], ["Si", 0.6346, 0.8679, 0.398], ["Si", 0.8758, 0.6128, 0.3984], ["Si", 0.0, 0.2472, 0.3549], ["Si", 0.2488, 0.0003, 0.3538], ["Si", 0.0014, 0.7496, 0.3561], ["Si", 0.2479, 0.4974, 0.3549], ["Si", 0.499, 0.2505, 0.3553], ["Si", 0.7525, 0.9998, 0.3543], ["Si", 0.5041, 0.7508, 0.3525], ["Si", 0.7479, 0.4992, 0.3525], ["Si", 0.125, 0.125, 0.3094], ["Si", 0.375, 0.375, 0.3094], ["Si", 0.125, 0.625, 0.3094], ["Si", 0.375, 0.875, 0.3094], ["Si", 0.625, 0.125, 0.3094], ["Si", 0.875, 0.375, 0.3094], ["Si", 0.625, 0.625, 0.3094], ["Si", 0.875, 0.875, 0.3094], ["Si", 0.0, 0.0, 0.2652], ["Si", 0.25, 0.25, 0.2652], ["Si", 0.0, 0.5, 0.2652], ["Si", 0.25, 0.75, 0.2652], ["Si", 0.5, 0.0, 0.2652], ["Si", 0.75, 0.25, 0.2652], ["Si", 0.5, 0.5, 0.2652], ["Si", 0.75, 0.75, 0.2652], ["Si", 0.125, 0.375, 0.221], ["Si", 0.375, 0.125, 0.221], ["Si", 0.125, 0.875, 0.221], ["Si", 0.375, 0.625, 0.221], ["Si", 0.625, 0.375, 0.221], ["Si", 0.875, 0.125, 0.221], ["Si", 0.625, 0.875, 0.221], ["Si", 0.875, 0.625, 0.221], ["Si", 0.0, 0.25, 0.1768], ["Si", 0.25, 0.0, 0.1768], ["Si", 0.0, 0.75, 0.1768], ["Si", 0.25, 0.5, 0.1768], ["Si", 0.5, 0.25, 0.1768], ["Si", 0.75, 0.0, 0.1768], ["Si", 0.5, 0.75, 0.1768], ["Si", 0.75, 0.5, 0.1768], ["Si", 0.125, 0.125, 0.1326], ["Si", 0.375, 0.375, 0.1326], ["Si", 0.125, 0.625, 0.1326], ["Si", 0.375, 0.875, 0.1326], ["Si", 0.625, 0.125, 0.1326], ["Si", 0.875, 0.375, 0.1326], ["Si", 0.625, 0.625, 0.1326], ["Si", 0.875, 0.875, 0.1326], ["Si", 0.9982, 0.002, 0.087], ["Si", 0.2474, 0.2561, 0.0875], ["Si", 0.997, 0.5017, 0.0871], ["Si", 0.255, 0.7525, 0.0881], ["Si", 0.4885, 0.006, 0.0879], ["Si", 0.7494, 0.2512, 0.0878], ["Si", 0.5018, 0.4953, 0.0872], ["Si", 0.7504, 0.7481, 0.088], ["Si", 0.1222, 0.3794, 0.0415], ["Si", 0.3695, 0.1384, 0.0404], ["Si", 0.1413, 0.89, 0.0447], ["Si", 0.3724, 0.6215, 0.0426], ["Si", 0.6458, 0.3902, 0.0429], ["Si", 0.8682, 0.1231, 0.0405], ["Si", 0.6112, 0.8695, 0.0483], ["Si", 0.8786, 0.6297, 0.0411], ["Si", 0.0106, 0.2405, 0.9979], ["Si", 0.2245, 0.0376, 0.9934], ["Si", 0.026, 0.7544, 0.0052], ["Si", 0.2197, 0.5315, 0.9969], ["Si", 0.5293, 0.2466, 0.0043], ["Si", 0.7086, 0.0066, 0.0032], ["Si", 0.5213, 0.7248, 0.0001], ["Si", 0.764, 0.5436, 0.9815], ["O", 0.5262, 0.6701, 0.665], ["Al", 0.7379, 0.1965, 0.5889], ["O", 0.7076, 0.9337, 0.5424], ["Al", 0.8355, 0.3068, 0.9206], ["O", 0.0176, 0.0533, 0.8703], ["O", 0.3005, 0.2728, 0.4904], ["O", 0.8672, 0.3542, 0.4596], ["Al", 0.4139, 0.3745, 0.6251], ["Y", 0.5323, 0.8413, 0.5312], ["Al", 0.2807, 0.8153, 0.8402], ["O", 0.5977, 0.207, 0.7975], ["Y", 0.5425, 0.5679, 0.827], ["O", 0.2413, 0.4813, 0.5445], ["Al", 0.1076, 0.2425, 0.7743], ["O", 0.3334, 0.5103, 0.65], ["Y", 0.3648, 0.6384, 0.9094], ["Al", 0.6453, 0.5265, 0.5766], ["Y", 0.1504, 0.4636, 0.6877], ["Y", 0.9071, 0.9874, 0.9246], ["O", 0.4319, 0.2912, 0.746], ["O", 0.8565, 0.9316, 0.7992], ["Al", 0.5864, 0.4043, 0.9216], ["O", 0.6734, 0.2202, 0.7156], ["O", 0.4378, 0.7725, 0.8476], ["Al", 0.5953, 0.1686, 0.6677], ["Al", 0.3147, 0.665, 0.7527], ["Y", 0.5256, 0.3102, 0.5215], ["O", 0.6735, 0.7266, 0.7247], ["O", 0.8332, 0.3659, 0.8674], ["O", 0.9654, 0.3103, 0.9542], ["Y", 0.8679, 0.7835, 0.7258], ["O", 0.9089, 0.9402, 0.61], ["O", 0.7696, 0.9572, 0.7049], ["O", 0.0971, 0.6418, 0.6476], ["Al", 0.711, 0.2854, 0.8354], ["O", 0.4992, 0.304, 0.9558], ["O", 0.2722, 0.0058, 0.9451], ["O", 0.1708, 0.0278, 0.6102], ["O", 0.045, 0.094, 0.778], ["O", 0.359, 0.5276, 0.8476], ["O", 0.5564, 0.0073, 0.4859], ["Y", 0.8402, 0.7964, 0.5538], ["Y", 0.2228, 0.0948, 0.8835], ["Al", 0.9409, 0.0655, 0.8207], ["O", 0.5543, 0.9443, 0.7808], ["O", 0.2166, 0.5393, 0.7482], ["Y", 0.0221, 0.0674, 0.5606], ["Al", 0.2296, 0.3188, 0.5408], ["O", 0.6943, 0.4232, 0.537], ["Al", 0.6796, 0.7002, 0.6357], ["O", 0.4121, 0.1282, 0.8717], ["O", 0.6767, 0.4205, 0.8002], ["O", 0.1119, 0.6388, 0.9829], ["O", 0.4834, 0.7695, 0.951], ["O", 0.3276, 0.2623, 0.6577], ["Al", 0.6889, 0.0796, 0.5175], ["O", 0.2064, 0.7506, 0.8853], ["O", 0.7337, 0.9259, 0.9586], ["O", 0.8785, 0.807, 0.881], ["O", 0.1303, 0.1241, 0.4605], ["O", 0.7037, 0.5358, 0.6297], ["Y", 0.4046, 0.1386, 0.8013], ["Y", 0.5781, 0.11, 0.9109], ["Al", 0.5645, 0.8636, 0.8316], ["O", 0.6242, 0.9407, 0.8765], ["Y", 0.7174, 0.0653, 0.7653], ["O", 0.8474, 0.7181, 0.651], ["O", 0.7878, 0.1523, 0.9197], ["O", 0.9836, 0.9724, 0.4982], ["O", 0.0812, 0.2644, 0.5499], ["O", 0.2589, 0.9726, 0.8279], ["O", 0.3884, 0.9478, 0.5613], ["O", 0.6382, 0.6337, 0.9844], ["O", 0.4854, 0.4787, 0.5774], ["O", 0.8871, 0.6829, 0.7893], ["Al", 0.8302, 0.7903, 0.8266], ["O", 0.945, 0.469, 0.672], ["O", 0.4559, 0.4954, 0.4904], ["Y", 0.1087, 0.629, 0.5326], ["O", 0.659, 0.6925, 0.5723], ["O", 0.0475, 0.8684, 0.7092], ["O", 0.1682, 0.2821, 0.7232], ["O", 0.4876, 0.0517, 0.6695], ["O", 0.0203, 0.3744, 0.7847], ["Al", 0.9466, 0.5937, 0.6341], ["O", 0.6747, 0.7367, 0.8353], ["Y", 0.6813, 0.7546, 0.9169], ["O", 0.0443, 0.5448, 0.8558], ["Y", 0.0223, 0.6753, 0.9086], ["O", 0.8325, 0.6207, 0.9405], ["O", 0.8132, 0.7524, 0.4873], ["O", 0.1222, 0.8122, 0.564], ["Y", 0.3555, 0.0929, 0.612], ["O", 0.3013, 0.7936, 0.6263], ["O", 0.4675, 0.6119, 0.7612], ["Al", 0.3609, 0.6718, 0.6565], ["O", 0.3899, 0.8606, 0.4597], ["O", 0.9912, 0.8309, 0.9611], ["O", 0.3063, 0.0758, 0.738], ["O", 0.6012, 0.1627, 0.5592], ["O", 0.607, 0.1157, 0.9879], ["O", 0.3409, 0.7573, 0.707], ["Y", 0.892, 0.4881, 0.815], ["O", 0.8276, 0.3203, 0.6046], ["Al", 0.575, 0.6022, 0.718], ["Y", 0.1943, 0.4643, 0.8173], ["Y", 0.5357, 0.8715, 0.7009], ["O", 0.9368, 0.5828, 0.5755], ["O", 0.8199, 0.1701, 0.8154], ["O", 0.6774, 0.2082, 0.4788], ["Y", 0.8976, 0.3785, 0.5405], ["O", 0.3575, 0.2779, 0.5748], ["O", 0.563, 0.3032, 0.6378], ["O", 0.6297, 0.4547, 0.7173], ["O", 0.2763, 0.5027, 0.9496], ["O", 0.5621, 0.5548, 0.9009], ["Al", 0.3851, 0.5512, 0.5391], ["O", 0.3732, 0.7071, 0.5464], ["O", 0.1013, 0.1262, 0.98], ["Y", 0.765, 0.3817, 0.6683], ["O", 0.2235, 0.2525, 0.8164], ["O", 0.2381, 0.7617, 0.7888], ["O", 0.6162, 0.6432, 0.4592], ["Al", 0.5914, 0.3279, 0.7534], ["O", 0.7251, 0.1124, 0.6373], ["O", 0.8324, 0.1508, 0.544], ["O", 0.0058, 0.5038, 0.4918], ["O", 0.609, 0.296, 0.8804], ["O", 0.6514, 0.8607, 0.6384], ["Al", 0.2844, 0.8279, 0.5713], ["Y", 0.1738, 0.9411, 0.7572], ["Al", 0.7782, 0.9602, 0.6461], ["O", 0.2048, 0.699, 0.478], ["Y", 0.0948, 0.8478, 0.6406], ["Al", 0.317, 0.2239, 0.7129], ["O", 0.7321, 0.4142, 0.9503]]}, "definitions": "The barrier for holes is the channel's valence edge less the insulator's, and that for electrons is the insulator's conduction edge less the channel's. By our own rule, the glass's valence edge passes over one filled level for every 20 anions, which in oxides usually puts it 0.2 to 0.7 eV under the highest, and with nitrogen can put it further. Its conduction edge passes over up to as many empty levels that are spread over fewer than ten atoms.", "run_times": ["r²SCAN and HSE06 on the channel's crystal in our DFT code (8 atoms): 26 s on 16 vCPUs (Intel Xeon).", "melt, quench and vibrations of the glass with PET-MAD, 6 runs (110 atoms): 1,494 to 2,301 s each on 4 vCPUs (AMD EPYC).", "r²SCAN relaxation of the glass in our DFT code, 6 runs (110 atoms): 90 to 662 s each on 16 vCPUs (AMD EPYC, Intel Xeon).", "levels of the glass in our DFT code, once with HSE06 and twice with dielectric-dependent PBE0, 6 runs (110 atoms): 173 to 328 s each on 16 vCPUs (AMD EPYC, Intel Xeon).", "melt and quench of the insulator on the channel with PET-MAD, 10 runs (224 atoms): 811 to 1,149 s each on 16 vCPUs (AMD EPYC, Intel Xeon).", "r²SCAN relaxation of the stack in our DFT code, 10 runs (224 atoms): 106 to 423 s each on 16 vCPUs (AMD EPYC, Intel Xeon)."]}